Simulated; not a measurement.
{"formula": "Cu2CoSnS4", "space_group": "I-42m", "property": "relaxed structure and ground state", "method": {"name": "PBE+D3", "program": "dft", "in_general": "The crystal is relaxed with density functional theory in a plane-wave PAW code, using PBE+D3, with spin. That is PBE, a GGA functional, with the D3(BJ) correction for dispersion forces. DFT starts from a learned potential's guess (PET-MAD or PET-OMat) where that lies near the starting structure, and from the starting structure too where the guess goes far. A few collinear magnetic orders are tried wherever a moment survives, and the relaxation keeps the starting symmetry unless such an order lowers it. All this is at 0 K, for perfectly ordered crystals, without zero-point energy, spin–orbit coupling or a Hubbard U.", "caveats": ["The ground state's runs didn't search the filling of the open d or f shell, so a state of lower energy, perhaps with a gap, may have been missed."]}, "caution": "Some of these results are doubtful; see the notes after them.", "values": {"volume_Å3_per_atom": 18.86, "density_g_per_cm3": 4.77, "formation_energy_eV_per_atom": -0.334, "band_gap_eV": 0.09, "least_direct_gap_eV": 0.13, "magnetic_order": "antiferromagnetic", "net_spin_moment_μB_per_formula_unit": 0.0, "largest_atomic_spin_moment_μB": 1.87}, "structure": {"cell": {"a": 5.345, "c": 10.562}, "sites": [["Cu", "4d", 0, 0.5, 0.25], ["Co", "2a", 0, 0, 0], ["Sn", "2b", 0, 0, 0.5], ["S", "8i", 0.2299, 0.2299, 0.1316]], "relaxed_in": "PBE+D3", "starting_structure": "a measured one from the Crystallography Open Database", "before_relaxation": {"space_group": "I-42m", "cell": {"a": 5.396, "c": 10.789}, "sites": [["Cu", "4d", 0, 0.5, 0.25], ["Co", "2a", 0, 0, 0], ["Sn", "2b", 0, 0, 0.5], ["S", "8i", 0.2421, 0.2421, 0.1332]]}}, "measured": ["Measured at an unlisted temperature: a = 5.396 Å and c = 10.789 Å (Gulay et al., Journal of Alloys and Compounds 377, 306, 2004; COD 1533607). The relaxed volume is 4.0% smaller. In the measured cell, the relaxed fractional coordinates put every atom within 0.10 Å of its measured place. One Co atom's 4 nearest S in the measured crystal lie at a mean of 2.34 Å, and in the relaxed one the same atoms lie at a mean of 2.23 Å. Either the calculation or the measurement may be at fault, since published coordinates are often much less sure than the cell."], "notes_on_the_results": {"notes": ["Relaxed Cu₂CoSnS₄: space group I-42m, 8 atoms in the primitive cell, 18.86 Å³ per atom, 4.77 g/cm³", "Neighbours: Cu has 4 S at 2.27 Å [CuS₄ tetrahedron]. Co has 4 S at 2.23 Å [CoS₄ tetrahedron, angles 103 to 113°]. Sn has 4 S at 2.47 Å [SnS₄ tetrahedron]. S has 1 Co at 2.23 Å, 2 Cu at 2.27 Å and 1 Sn at 2.47 Å. The shortest Cu–Co distance is 3.76 Å, Cu–Sn 3.76 Å, Cu–Cu 3.78 Å and Co–Sn 3.78 Å.", "Formation energy: −0.334 eV per atom, from fcc Cu (space group Fm-3m), ferromagnetic hcp Co (space group P6_3/mmc), white Sn (space group I4_1/amd; PBE+D3 puts this form 49 meV per atom lower than grey Sn) and orthorhombic S₈ (space group Fddd).", "D3's coefficients for Co aren't steady in this crystal. As its lengths go from 85% to 102%, their change moves D3's energy by 14.0 meV per atom, by the program s-dftd3. In our tests of HSE06+D3, crystals in which it moved by over 8 meV per atom typically came out 2% larger in volume than in r²SCAN+rVV10, and others 3% smaller. So this cell and its energy may be false.", "Magnetism: antiferromagnetic, with no net moment. Spins are opposed in half of the Co–Co pairs at 5.34 Å and in half at 6.49 Å. The spins form alternating (101) layers, 4.8 Å apart. The moments within atomic spheres, whose radii are about 0.4 of each atom's shortest bond and so grow with it, are Cu ±0.04, Co ±1.87, S ±0.05 μB.", "This is the lowest state found from seven collinear starts. On the structure relaxed from parallel spins, rougher runs with fewer k-points give the states these energies in meV per Co, by the share of Co–Co pairs that are opposed: this order (half at 5.36 Å and half at 6.49 Å), −64; none at 5.36 Å and all at 6.49 Å, −56; all at 5.36 Å and half at 6.49 Å, −41; parallel, 0. With each relaxed and with the full k-points, this state lies 67 meV per Co below parallel spins. The list leaves out the state without moments, which lies at +461.", "By our own fit to the orders' energies, the couplings compete. So a non-collinear order, which this search leaves out, is likely to be lower.", "This order shifts atoms by up to 0.01 Å, which is averaged out in the structure above.", "Band gap (PBE+D3): 0.09 eV, indirect. The least direct gap is 0.13 eV. That is in the zone of the magnetic cell, which is twice as large as the crystal's primitive cell and folds its bands."], "on_the_method": {"caveats": ["D3's coefficients for Co aren't steady in this crystal. As its lengths go from 85% to 102%, their change moves D3's energy by 14.0 meV per atom, by the program s-dftd3. In our tests of HSE06+D3, crystals in which it moved by over 8 meV per atom typically came out 2% larger in volume than in r²SCAN+rVV10, and others 3% smaller. So this cell and its energy may be false.", "D3's coefficients change steeply with this crystal's size, which may have given it a false cell, energy, modulus or magnetic order."]}}, "run_times": {"this_calculation": ["PBE+D3 single point, 11 runs: from 4 s (8 atoms, 200 k-points, light settings) to 68 s (16 atoms, 128 k-points, spin-polarised, light settings) on 4 vCPUs, summing to 3.0 min.", "PBE+D3 single point, 4 runs (16 atoms, spin-polarised): from 10 s to 23 s (both of those: 128 k-points, light settings) on 16 vCPUs, summing to 69 s.", "PBE+D3 relaxation (8 atoms, 245 k-points, spin-polarised, 5 steps): 13 s on 4 vCPUs (AMD EPYC).", "PBE+D3 relaxation, 3 runs (spin-polarised): from 10 s (8 atoms, 245 k-points, 7 steps) to 20 s (16 atoms, 128 k-points, 5 steps) on 16 vCPUs, summing to 42 s.", "PBE+D3 single point with band energies, 3 runs (16 atoms, 300 k-points, spin-polarised): from 24 s (bands at 43 k-points) to 41 s (bands at 142 k-points) on 16 vCPUs (AMD EPYC), summing to 1.7 min.", "s-dftd3, D3 dispersion energies at several volumes (8 atoms): 1 s on 4 vCPUs (AMD EPYC).", "Together these used 70 vCPU-minutes."]}}